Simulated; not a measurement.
{"material": "amorphous As₁₅Se₆₁Te₂₄", "family": "infrared chalcogenide glasses", "design": {"base": "Se", "second": "Te", "second_percent": 24, "third": "As", "third_percent": 15, "fourth": null, "fourth_percent": 0}, "nominal_atomic_percent": {"As": 15.0, "Se": 61.0, "Te": 24.0}, "method": "One cell of this glass, which learned potentials quenched from the melt and DFT then relaxed. One cell's values scatter about the glass's. The melts were cooled under a load, which was chosen to bring six trial glasses near their measured densities. So fast a quench leaves more disorder than a real glass has, and the composition may really crystallise or unmix. VASP then calculated the cells in r²SCAN+rVV10 at one k-point, without spin. A cell counts as relaxed if no force is over 0.15 eV/Å. A learned potential proposes how the ions follow a strain or a field, and directions in which it slides are pinned. That can leave one cell's modulus a fifth too high. The moduli are Voigt's averages, an upper bound. Neighbours are counted within 0.4 Å of the sum of their covalent radii but not across four-membered rings, and their means are over the atoms. The mean bond length averages each kind of bond's median. The formation energy is from the elements' crystals and molecules, whose runs had their own cutoff and k-meshes, with no correction. The electrons' responses are plain r²SCAN's. The spectrum is of independent electrons on a finer mesh, with the empty bands raised by HSE06's shift. Tauc's line is fitted where α is 100,000 to 400,000 per cm. The index is at 1550 nm, from that spectrum alone. The index leaves out the defects' absorption, below the Tauc gap or under 0.25 eV in r²SCAN. A nearly gapless cell's index can be a fifth from the others'.", "check_against_measurements": {"summary": "Against measurements on chalcogenide films and glasses, this method's mean error, and its root-mean-square error in a change, were: density 3% low and 4% (32 cases, and 1 with no value); Young's modulus 14% low and 20% (32 cases); index 7% high and 11% (18 cases); dielectric constant κ 4% high and 24% (8 cases, and 2 with no value); Tauc gap 22% low and 29% (27 cases). Over amorphous materials of all sorts, they were 1% high and 2% for 50 bond lengths, and 1% high and 13% for 53 coordination numbers. Between like materials the Tauc gap did no better than predicting no change. There were too few cases to judge dielectric constant κ. No formation energy or thermal conductivity was compared.", "properties": {"density": {"bar": "met", "least_change_taken_as_resolved": "10%"}, "Young's modulus": {"bar": "missed, with an error in a change of 20%, against a bar of 13% and 44% for predicting no change", "least_change_taken_as_resolved": "22%"}, "refractive index": {"bar": "missed, with an error in a change of 11%, against a bar of 3.5% and 22% for predicting no change", "least_change_taken_as_resolved": "13%"}, "mean bond length": {"bar": "missed, with an error in a change of 2.7% among films, against a bar of 2% and 22% for predicting no change", "least_change_taken_as_resolved": "4%"}, "mean coordination number": {"bar": "missed, with an error in a change of 13% (15% among films), against a bar of 10% and 69% for predicting no change", "least_change_taken_as_resolved": "17%"}}, "failed": {"Tauc gap, between like materials": "an error in a change of 29%, against a bar of 9% and 24% for predicting no change"}}, "atoms_in_the_cell": {"As": 16, "Se": 63, "Te": 25}, "density_g_per_cm3": 4.685, "youngs_modulus_gpa": 12.584, "mean_coordination": 2.212, "mean_bond_length_angstrom": 2.509, "formation_energy_ev_per_atom": 0.054, "bulk_modulus_gpa": 11.933, "shear_modulus_gpa": 4.752, "failures": [], "structure_from_the_learned_potential": {"cubic_cell_side_angstrom": 14.827, "positions_angstrom": {"As": [[10.028, 1.91, 9.885], [12.459, 6.432, 10.185], [5.785, 3.8, 9.222], [0.952, 0.91, 5.211], [4.066, 14.778, 7.444], [13.527, 9.768, 6.457], [14.768, 9.893, 3.063], [11.484, 13.279, 4.378], [9.503, 12.657, 5.813], [7.085, 7.541, 3.611], [5.389, 7.528, 6.978], [7.323, 13.701, 13.089], [5.997, 4.932, 5.283], [1.063, 12.958, 7.316], [13.634, 12.247, 0.63], [6.702, 11.882, 9.495]], "Se": [[13.772, 0.927, 3.913], [5.733, 4.727, 2.919], [7.66, 14.651, 10.898], [5.185, 2.756, 6.061], [2.122, 2.291, 3.652], [2.23, 13.359, 2.813], [11.887, 0.503, 5.607], [10.955, 8.19, 12.463], [9.319, 9.082, 0.969], [3.956, 6.097, 5.719], [14.36, 5.297, 0.24], [11.948, 10.846, 14.465], [0.38, 2.283, 7.084], [10.69, 6.426, 13.957], [6.274, 14.084, 6.756], [3.097, 9.387, 4.32], [11.826, 0.373, 10.187], [7.799, 7.26, 1.271], [4.258, 14.635, 9.873], [1.138, 8.089, 4.226], [3.757, 3.323, 8.079], [12.653, 11.65, 7.654], [0.075, 12.055, 13.383], [10.287, 3.639, 11.567], [14.061, 4.244, 6.27], [13.962, 8.736, 1.125], [7.538, 5.882, 11.908], [2.517, 2.677, 14.806], [9.213, 9.203, 9.847], [12.585, 14.353, 0.731], [9.76, 4.206, 6.962], [9.879, 14.63, 7.16], [7.837, 10.708, 1.854], [3.682, 9.806, 13.171], [5.681, 3.639, 14.676], [0.148, 8.863, 9.167], [0.923, 12.559, 9.687], [14.445, 5.09, 9.684], [6.097, 13.232, 2.213], [12.634, 9.959, 4.173], [10.129, 13.989, 2.484], [7.791, 9.866, 4.048], [11.368, 3.026, 8.21], [3.399, 12.555, 6.862], [4.665, 3.507, 11.352], [7.399, 9.821, 8.468], [9.15, 6.469, 4.5], [3.784, 8.911, 10.273], [0.883, 10.769, 6.268], [3.03, 6.687, 10.648], [2.105, 13.22, 13.694], [8.856, 12.916, 9.846], [12.984, 6.491, 4.209], [11.822, 7.199, 8.017], [5.206, 14.769, 13.222], [4.342, 8.765, 2.337], [3.606, 8.906, 7.887], [11.094, 3.102, 3.541], [13.663, 8.36, 11.035], [6.313, 11.08, 11.683], [2.478, 3.411, 10.53], [10.419, 11.026, 7.338], [6.225, 6.246, 8.874]], "Te": [[8.427, 9.453, 12.323], [8.763, 0.786, 14.501], [14.205, 1.902, 12.809], [12.014, 6.778, 1.73], [9.347, 6.411, 8.311], [3.157, 12.023, 0.86], [11.874, 14.724, 12.849], [3.954, 0.417, 3.252], [1.351, 6.649, 8.614], [7.641, 1.452, 6.894], [1.694, 4.883, 13.745], [6.1, 1.256, 0.663], [12.539, 4.292, 13.37], [5.31, 6.295, 12.993], [7.838, 14.354, 3.676], [13.574, 4.012, 3.747], [1.505, 8.718, 14.37], [0.263, 1.509, 0.543], [9.729, 4.986, 2.476], [10.633, 12.09, 12.595], [5.685, 8.778, 14.352], [7.148, 2.356, 3.218], [2.931, 6.862, 1.014], [8.079, 3.457, 13.078], [1.757, 0.163, 10.094]]}}, "structure_relaxed_by_dft": {"cubic_cell_side_angstrom": 14.917, "positions_angstrom": {"As": [[9.871, 1.869, 9.754], [12.424, 6.406, 10.253], [5.514, 3.46, 9.031], [0.875, 1.085, 5.352], [4.262, 14.824, 7.542], [13.907, 9.877, 6.345], [0.377, 10.026, 2.953], [11.392, 13.636, 4.14], [9.675, 12.6, 5.679], [6.349, 7.832, 3.266], [5.619, 7.189, 7.021], [7.462, 13.445, 13.071], [6.38, 4.617, 5.241], [1.301, 12.835, 7.409], [13.495, 12.518, 0.849], [6.909, 11.498, 9.688]], "Se": [[13.906, 1.283, 3.888], [5.875, 4.211, 2.904], [7.877, 14.44, 10.892], [5.579, 2.521, 6.155], [2.347, 2.447, 4.042], [2.191, 13.469, 3.025], [11.841, 0.449, 5.764], [11.558, 8.108, 13.435], [9.143, 8.826, 0.9], [4.281, 5.74, 5.653], [13.925, 5.454, 0.112], [11.258, 11.745, 0.422], [0.017, 2.594, 7.078], [10.427, 6.063, 13.762], [6.553, 14.104, 7.26], [3.34, 9.274, 4.409], [11.675, 0.316, 10.294], [7.504, 7.19, 1.127], [4.292, 14.78, 9.958], [1.282, 8.124, 4.227], [3.216, 3.61, 8.408], [12.784, 11.489, 7.73], [14.495, 12.166, 13.605], [10.058, 3.684, 11.34], [14.903, 4.615, 5.965], [13.976, 8.925, 1.247], [7.605, 6.315, 12.15], [1.855, 3.053, 13.791], [9.969, 9.378, 10.136], [12.566, 14.82, 0.896], [10.077, 4.214, 6.753], [10.173, 14.347, 7.284], [7.601, 11.095, 1.771], [3.655, 10.038, 13.149], [5.414, 3.391, 14.688], [0.012, 8.825, 9.322], [1.101, 12.575, 9.789], [14.464, 5.067, 10.086], [6.209, 13.064, 2.178], [13.463, 10.961, 4.204], [9.72, 14.7, 2.693], [7.487, 9.877, 3.786], [11.42, 2.9, 8.209], [3.672, 12.558, 6.975], [4.865, 3.356, 11.464], [7.786, 9.257, 9.318], [9.16, 6.465, 4.382], [3.971, 8.893, 10.154], [1.266, 10.527, 6.758], [3.303, 6.782, 11.001], [1.567, 13.449, 13.915], [9.006, 12.677, 9.844], [13.107, 6.71, 4.368], [12.121, 7.146, 7.998], [5.343, 14.616, 13.257], [4.334, 8.83, 2.221], [3.695, 8.467, 7.846], [11.328, 3.279, 3.409], [13.576, 8.338, 11.188], [6.611, 11.249, 12.066], [2.57, 3.375, 10.753], [10.715, 10.768, 6.855], [6.448, 5.753, 8.756]], "Te": [[9.398, 9.427, 12.731], [8.895, 1.023, 14.195], [14.399, 1.709, 12.934], [11.922, 7.887, 2.456], [9.692, 6.349, 8.109], [2.971, 12.436, 0.824], [11.768, 0.248, 12.903], [3.855, 0.394, 3.68], [1.214, 6.577, 8.809], [7.902, 1.348, 6.727], [1.042, 5.455, 13.469], [6.204, 1.123, 0.375], [12.323, 4.268, 13.355], [5.23, 6.331, 12.923], [7.473, 14.501, 3.919], [13.698, 4.236, 3.566], [1.577, 8.996, 14.426], [14.571, 1.505, 0.835], [9.722, 5.147, 2.394], [10.786, 12.136, 12.833], [5.582, 8.821, 14.311], [7.964, 2.772, 2.826], [2.615, 6.698, 0.559], [7.956, 3.563, 12.903], [1.774, 0.124, 10.151]]}}, "run_times": ["melt and quench on a learned NEP in LAMMPS, and an anneal on PET-MAD-S 1.6, 6 runs (96 to 104 atoms): 1,261 to 1,412 s each on 4 vCPUs (AMD EPYC).", "r²SCAN+rVV10 relaxation in VASP, 6 runs (96 to 104 atoms): 719 to 4,360 s each on 16 vCPUs (AMD EPYC, Intel Xeon).", "r²SCAN response to a field in VASP, with no result, 2 runs: 89 to 119 s each on 16 vCPUs (AMD EPYC).", "r²SCAN+rVV10 elastic constants in VASP, 5 runs (96 to 104 atoms): 1,125 to 2,916 s each on 16 vCPUs (AMD EPYC).", "HSE06 levels in VASP, 4 runs (96 to 104 atoms): 233 to 323 s each on 16 vCPUs (AMD EPYC, Intel Xeon).", "r²SCAN optical spectrum in VASP, 4 runs (96 to 104 atoms): 475 to 820 s each on 16 vCPUs (AMD EPYC, Intel Xeon).", "r²SCAN response to a field in VASP, 2 runs (104 atoms): 4,273 to 4,569 s each on 16 vCPUs (AMD EPYC).", "r²SCAN+rVV10 force constants in VASP, 2 runs (104 atoms): 913 to 1,008 s each on 16 vCPUs (AMD EPYC).", "r²SCAN+rVV10 elastic constants in VASP, with no result: 1,107 s on 16 vCPUs (AMD EPYC)."]}